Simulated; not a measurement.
{"material": "SrVO₃ on Ge(001)", "family": "metallic compounds on silicon and germanium", "design": {"semiconductor": "Ge", "face": "(001)", "contact": "SrVO3"}, "name": "SrVO₃ on Ge(001)", "semiconductor": "Ge", "semiconductor_face": "(001)", "contact": "SrVO3", "contact_structure": "relaxed from COD 1512117", "contact_space_group": "Pm-3m", "spin": "none, so any magnetic order is left out", "terminating_element": null, "segregated_element": null, "method": "Periodic cells of alternating semiconductor and contact, each with two interfaces and its own orientation of the contact, which takes the strain. The learned potential PET-MAD chose each cell's endings and arrangement. Our DFT code then relaxed all but the semiconductor's middle in r²SCAN (PAW, 480 eV). A barrier joins r²SCAN's Fermi level to the bulk's HSE06 band edges through the electrostatic potential in that middle, with spin–orbit coupling in the valence edge. It and the interface energy are means of the cell's two interfaces. The interface energy is against the bulk semiconductor and the strained contact, whose strain energy is the learned potential's, at the chemical potentials given, which are in the middle of any range that is left free, and against the pure element for any added atoms. That with no reservoir has each cell at the potentials that favour it least, of those that the two crystals allow. A relaxation has settled once its forces are under 0.12 eV/Å and the next step promises under 0.03 eV, or once they are under 0.35 eV/Å and two steps have gained under 0.03 eV.", "check_against_measurements": {"summary": "This method failed its comparison with measurements on such contacts. Against published barriers of 12 compound contacts on Si and Ge, half of them sputtered nitrides and most with one reading, it was 0.30 eV off (root mean square). The difference between two contacts was 0.36 eV off, which is worse than the 0.26 eV of predicting none, and had the right sign in only 7 of 18 pairs that differ by 0.2 eV or more. Three of the nitrides, including the worst miss, had an amorphous layer at the interface, which the calculation lacks, but it fails without them too. SiGe and interface energies are unchecked. So these values are this method's, and aren't known to be a real contact's.", "properties": {}}, "known_limit": "In the comparison with measurements, six of the seven contacts on Ge whose electron barriers were calculated under 0.35 eV measure 0.49 to 0.60 eV. So a low calculated electron barrier on Ge, or a high one for holes, is probably not a real contact's.", "notes": ["every interface is clean and at 0 K; the search lets the outer 3 to 4 Å of each crystal mix, which for a reactive metal can take up most or all of the contact, as that may be only 11 Å thick", "the search is short and can miss the lowest arrangement, and the barriers have no image lowering or band bending", "the k-mesh is shifted to leave out the zone's centre, so states at a band's very edge aren't sampled; a negative barrier means that the Fermi level lies in the band, and its size is rough", "VASP supplied the band edges' small steps from the k-mesh to the true extrema, and the spin–orbit shift"], "caution": "Some of these results are doubtful; see the notes after them.", "electron_barrier_eV": 0.33, "hole_barrier_eV": 0.33, "hse06_band_gap_eV": 0.65, "interface_energy_J_per_m2": -0.07, "interface_energy_with_no_reservoir_J_per_m2": 3.4, "values_are": "means over the cells", "cells_without_a_result": 0, "barrier_standard_error_eV": 0.15, "barrier_standard_error_is": "from these cells' scatter", "chemical_potentials_against_the_elements_eV": {"Ge": 0.0, "Sr": -5.05, "V": -5.05, "O": -1.68}, "cells": [{"contact_face": "(100)", "contact_strains_percent": [4.8, 4.8], "area_angstrom2": 64.4, "formula": "Ge62O39Sr12V8", "electron_barrier_eV": 0.66, "hole_barrier_eV": -0.01, "interface_energy_J_per_m2": -0.45, "rough_electron_barriers_at_the_semiconductors_upper_and_lower_faces_from_the_field_in_its_middle_eV": [0.84, 0.48], "depth_of_the_deepest_atom_whose_bonding_differs_from_the_bulks_angstrom": 4.0, "k_mesh": [4, 4, 1], "largest_force_eV_per_angstrom": 0.33, "relaxation_settled": true, "thickest_mixed_layer_angstrom": 1.0, "contact_atoms": 59, "contact_atoms_over_3.6_angstrom_from_the_semiconductors": 38, "structure_from_the_learned_potential": {"lattice_angstrom": [[8.027, 0.0, 0.0], [0.0, 8.027, 0.0], [2.558, -1.965, 34.406]], "species": ["O", "O", "Sr", "Sr", "Sr", "Sr", "O", "O", "O", "Ge", "O", "O", "Ge", "O", "O", "O", "Ge", "Ge", "Ge", "Ge", "Ge", "Ge", "Ge", "Ge", "Ge", "Ge", "Ge", "Ge", "Ge", "Ge", "Ge", "Ge", "Ge", "Ge", "Ge", "Ge", "Ge", "Ge", "Ge", "Ge", "Ge", "Ge", "Ge", "Ge", "Ge", "Ge", "Ge", "Ge", "Ge", "Ge", "Ge", "Ge", "Ge", "Ge", "Ge", "Ge", "Ge", "Ge", "Ge", "Ge", "Ge", "Ge", "Ge", "Ge", "Ge", "Ge", "Ge", "Ge", "Ge", "Ge", "Ge", "Ge", "Ge", "Ge", "Ge", "Ge", "O", "O", "O", "O", "O", "Sr", "Sr", "Sr", "Sr", "O", "O", "O", "O", "V", "V", "V", "V", "O", "O", "O", "O", "O", "O", "O", "O", "O", "O", "O", "O", "Sr", "Sr", "Sr", "Sr", "V", "V", "V", "V", "O", "O", "O", "O", "O", "O", "O", "O"], "cartesian_positions_angstrom": [[2.214, 5.85, -12.312], [1.82, 1.976, -12.252], [3.894, 7.682, -12.194], [0.18, 7.883, -12.127], [0.058, 3.9, -11.959], [3.745, 3.809, -12.02], [6.483, 1.918, -11.998], [5.644, 5.476, -11.638], [8.058, 6.002, -10.466], [5.867, 1.564, -10.397], [4.114, 1.735, -10.354], [2.268, 7.707, -10.154], [6.283, 6.018, -10.064], [6.063, 7.833, -10.399], [2.164, 4.42, -9.985], [6.697, 2.814, -9.502], [1.475, 6.164, -9.241], [3.002, 0.929, -9.005], [2.124, 3.377, -8.469], [6.191, 4.143, -8.277], [0.195, 3.995, -6.946], [4.05, 3.986, -7.064], [4.68, 0.079, -7.122], [7.489, -0.033, -7.337], [4.017, 6.093, -5.749], [4.064, 1.973, -5.65], [-0.011, 6.127, -5.694], [-0.039, 1.87, -5.716], [6.02, 2.007, -4.257], [6.02, 6.02, -4.257], [2.007, 2.007, -4.257], [2.007, 6.02, -4.257], [6.02, 4.013, -2.838], [6.02, 8.027, -2.838], [2.007, 4.013, -2.838], [2.007, 8.027, -2.838], [0.0, 0.0, -1.419], [0.0, 4.013, -1.419], [4.013, 0.0, -1.419], [4.013, 4.013, -1.419], [0.0, 2.007, 0.0], [0.0, 6.02, 0.0], [4.013, 2.007, 0.0], [4.013, 6.02, 0.0], [2.007, 6.02, 1.419], [2.007, 2.007, 1.419], [6.02, 6.02, 1.419], [6.02, 2.007, 1.419], [2.007, 8.027, 2.838], [2.007, 4.013, 2.838], [6.02, 8.027, 2.838], [6.02, 4.013, 2.838], [4.013, 4.013, 4.257], [4.013, 0.0, 4.257], [8.027, 4.013, 4.257], [8.027, 0.0, 4.257], [4.002, 6.017, 5.692], [3.975, 2.006, 5.686], [8.038, 6.024, 5.678], [8.049, 2.004, 5.682], [6.014, 2.001, 7.034], [6.03, 6.024, 7.078], [1.995, 6.014, 7.148], [1.992, 1.998, 7.186], [5.998, 0.027, 8.474], [6.055, 3.984, 8.455], [1.989, 7.994, 8.641], [1.98, 4.029, 8.635], [4.058, 8.034, 9.98], [4.091, 4.07, 9.891], [7.934, 7.972, 9.969], [7.955, 3.979, 10.021], [4.283, 2.09, 11.316], [7.248, 5.991, 11.276], [4.646, 6.02, 11.282], [7.72, 1.922, 11.447], [5.972, 1.984, 11.996], [3.389, 2.272, 12.749], [7.805, 5.996, 12.939], [4.042, 5.97, 12.934], [0.324, 1.778, 13.045], [1.882, 5.672, 14.081], [6.345, 1.825, 14.516], [2.172, 1.776, 14.593], [5.937, 5.926, 14.518], [4.888, 3.79, 15.063], [4.495, 0.09, 15.06], [0.374, 3.876, 14.984], [0.946, 7.737, 15.043], [4.314, 7.724, 16.716], [4.352, 3.627, 16.676], [0.389, 7.58, 16.638], [0.292, 3.697, 16.666], [4.511, 5.988, 16.698], [4.52, 1.921, 16.916], [0.52, 5.821, 16.821], [0.486, 1.916, 16.764], [2.62, 7.856, 17.028], [2.625, 3.779, 16.547], [6.699, 7.781, 16.478], [6.627, 3.806, 17.011], [4.876, 7.901, 18.552], [4.466, 4.04, 18.549], [0.408, 7.836, 18.588], [0.781, 3.864, 18.604], [2.472, 5.751, 18.547], [2.404, 1.795, 18.565], [6.424, 5.814, 18.578], [6.521, 1.741, 18.602], [4.37, 7.856, 20.434], [4.396, 3.779, 20.429], [0.511, 7.767, 20.417], [0.518, 3.737, 20.38], [4.514, 5.958, 20.428], [4.452, 1.904, 20.312], [0.567, 5.882, 20.565], [0.599, 1.895, 20.45], [2.547, 7.822, 20.215], [2.508, 3.858, 20.625], [6.759, 7.889, 20.71], [6.73, 3.832, 20.321]]}, "structure_relaxed_in_r2scan": {"lattice_angstrom": [[8.027, 0.0, 0.0], [0.0, 8.027, 0.0], [2.62, -1.825, 34.44]], "species": ["O", "O", "Sr", "Sr", "Sr", "Sr", "O", "O", "O", "Ge", "O", "O", "Ge", "O", "O", "O", "Ge", "Ge", "Ge", "Ge", "Ge", "Ge", "Ge", "Ge", "Ge", "Ge", "Ge", "Ge", "Ge", "Ge", "Ge", "Ge", "Ge", "Ge", "Ge", "Ge", "Ge", "Ge", "Ge", "Ge", "Ge", "Ge", "Ge", "Ge", "Ge", "Ge", "Ge", "Ge", "Ge", "Ge", "Ge", "Ge", "Ge", "Ge", "Ge", "Ge", "Ge", "Ge", "Ge", "Ge", "Ge", "Ge", "Ge", "Ge", "Ge", "Ge", "Ge", "Ge", "Ge", "Ge", "Ge", "Ge", "Ge", "Ge", "Ge", "Ge", "O", "O", "O", "O", "O", "Sr", "Sr", "Sr", "Sr", "O", "O", "O", "O", "V", "V", "V", "V", "O", "O", "O", "O", "O", "O", "O", "O", "O", "O", "O", "O", "Sr", "Sr", "Sr", "Sr", "V", "V", "V", "V", "O", "O", "O", "O", "O", "O", "O", "O"], "cartesian_positions_angstrom": [[2.223, 5.833, -12.282], [1.854, 1.936, -12.22], [3.901, 7.668, -12.199], [0.144, 7.821, -12.136], [0.071, 3.848, -11.926], [3.753, 3.775, -12.02], [6.515, 1.86, -11.929], [5.72, 5.39, -11.648], [8.072, 5.988, -10.425], [5.865, 1.489, -10.347], [4.118, 1.712, -10.355], [2.287, 7.686, -10.107], [6.294, 5.956, -10.054], [5.984, 7.752, -10.396], [2.132, 4.325, -9.997], [6.682, 2.698, -9.394], [1.494, 6.121, -9.219], [3.021, 0.929, -9.007], [2.103, 3.333, -8.466], [6.174, 4.069, -8.245], [0.186, 3.98, -6.923], [4.019, 3.978, -7.052], [4.654, 0.088, -7.135], [7.487, -0.009, -7.362], [4.016, 6.104, -5.747], [4.057, 1.963, -5.643], [-0.008, 6.168, -5.701], [-0.043, 1.839, -5.702], [6.02, 2.007, -4.257], [6.02, 6.02, -4.257], [2.007, 2.007, -4.257], [2.007, 6.02, -4.257], [6.02, 4.013, -2.838], [6.02, 8.027, -2.838], [2.007, 4.013, -2.838], [2.007, 8.027, -2.838], [0.0, 0.0, -1.419], [0.0, 4.013, -1.419], [4.013, 0.0, -1.419], [4.013, 4.013, -1.419], [0.0, 2.007, 0.0], [0.0, 6.02, 0.0], [4.013, 2.007, 0.0], [4.013, 6.02, 0.0], [2.007, 6.02, 1.419], [2.007, 2.007, 1.419], [6.02, 6.02, 1.419], [6.02, 2.007, 1.419], [2.007, 8.027, 2.838], [2.007, 4.013, 2.838], [6.02, 8.027, 2.838], [6.02, 4.013, 2.838], [4.013, 4.013, 4.257], [4.013, 0.0, 4.257], [8.027, 4.013, 4.257], [8.027, 0.0, 4.257], [4.016, 6.018, 5.685], [3.983, 2.007, 5.687], [8.024, 6.021, 5.686], [8.049, 2.006, 5.687], [6.015, 2.006, 7.05], [6.02, 6.022, 7.11], [2.007, 6.018, 7.112], [2.002, 2.005, 7.179], [6.007, 0.038, 8.495], [6.026, 3.976, 8.49], [2.011, 7.984, 8.591], [2.005, 4.051, 8.594], [4.041, 8.011, 9.996], [4.054, 4.061, 9.968], [7.989, 7.97, 9.958], [7.993, 4.034, 9.987], [4.303, 2.041, 11.343], [7.276, 6.012, 11.285], [4.692, 6.028, 11.316], [7.812, 1.968, 11.331], [6.064, 1.982, 11.775], [3.765, 2.119, 12.986], [7.828, 6.018, 12.959], [4.117, 6.02, 12.985], [0.322, 1.924, 12.983], [1.923, 5.83, 14.065], [6.074, 1.995, 14.235], [2.079, 1.893, 14.571], [6.007, 6.07, 14.574], [4.889, 3.973, 15.143], [4.609, 0.11, 15.152], [0.575, 3.97, 15.06], [0.951, 7.834, 15.109], [4.384, 7.81, 16.802], [4.416, 3.745, 16.755], [0.443, 7.676, 16.724], [0.371, 3.786, 16.73], [4.601, 6.087, 16.852], [4.579, 2.041, 16.949], [0.549, 5.921, 16.87], [0.569, 2.028, 16.824], [2.69, 7.938, 17.076], [2.705, 3.916, 16.732], [6.762, 7.883, 16.692], [6.709, 3.914, 17.054], [4.908, 8.044, 18.663], [4.574, 4.116, 18.666], [0.55, 7.921, 18.66], [0.833, 3.942, 18.676], [2.505, 5.855, 18.628], [2.465, 1.9, 18.63], [6.516, 5.932, 18.66], [6.613, 1.839, 18.619], [4.423, 7.929, 20.506], [4.45, 3.827, 20.498], [0.574, 8.013, 20.492], [0.557, 3.902, 20.45], [4.566, 6.07, 20.488], [4.504, 2.002, 20.413], [0.616, 5.848, 20.645], [0.65, 1.9, 20.502], [2.623, 7.924, 20.318], [2.6, 3.914, 20.698], [6.83, 7.969, 20.764], [6.79, 3.866, 20.417]]}}, {"contact_face": "(110)", "contact_strains_percent": [4.8, -1.2], "area_angstrom2": 64.4, "formula": "Ge68O54Sr15V15", "electron_barrier_eV": 0.0, "hole_barrier_eV": 0.65, "interface_energy_J_per_m2": 0.0, "k_mesh": [6, 2, 1], "largest_force_eV_per_angstrom": 0.109, "relaxation_settled": true, "thickest_mixed_layer_angstrom": 1.8, "contact_atoms": 84, "contact_atoms_over_3.6_angstrom_from_the_semiconductors": 53, "structure_from_the_learned_potential": {"lattice_angstrom": [[4.013, 4.013, 0.0], [-8.027, 8.027, 0.0], [-1.577, -2.271, 39.322]], "species": ["O", "O", "O", "O", "O", "O", "O", "V", "V", "V", "Sr", "Sr", "O", "Sr", "O", "O", "O", "O", "O", "O", "O", "Ge", "Ge", "Ge", "Ge", "O", "Ge", "Ge", "Ge", "O", "Ge", "Ge", "Ge", "Ge", "Ge", "Ge", "Ge", "Ge", "Ge", "Ge", "Ge", "Ge", "Ge", "Ge", "Ge", "Ge", "Ge", "Ge", "Ge", "Ge", "Ge", "Ge", "Ge", "Ge", "Ge", "Ge", "Ge", "Ge", "Ge", "Ge", "Ge", "Ge", "Ge", "Ge", "Ge", "Ge", "Ge", "Ge", "Ge", "Ge", "Ge", "Ge", "Ge", "Ge", "Ge", "Ge", "Ge", "Ge", "Ge", "Ge", "Ge", "Ge", "Ge", "Ge", "Ge", "Ge", "Ge", "O", "Ge", "Ge", "Ge", "Ge", "O", "O", "O", "O", "O", "O", "Sr", "O", "O", "V", "Sr", "Sr", "V", "V", "O", "O", "O", "O", "O", "O", "O", "V", "V", "V", "Sr", "Sr", "Sr", "O", "O", "O", "O", "O", "O", "O", "O", "O", "V", "V", "V", "Sr", "Sr", "Sr", "O", "O", "O", "O", "O", "O", "O", "O", "O", "V", "V", "V", "Sr", "Sr", "Sr", "O", "O", "O"], "cartesian_positions_angstrom": [[-0.608, 2.217, -15.762], [-6.073, 7.608, -15.715], [-4.024, 9.649, -15.774], [-1.337, 6.868, -15.642], [-3.431, 4.912, -15.616], [1.286, 4.341, -15.48], [-3.637, 7.344, -14.481], [0.203, 3.159, -14.504], [-5.128, 8.502, -14.299], [-2.416, 5.924, -14.356], [-1.742, 9.217, -14.318], [-4.368, 11.786, -14.287], [-1.164, 4.393, -14.41], [1.004, 6.67, -14.224], [1.692, 2.017, -14.368], [-5.956, 7.673, -13.118], [-3.951, 9.562, -13.106], [-0.72, 1.937, -13.13], [-1.184, 6.59, -12.978], [-3.576, 5.287, -12.901], [0.312, 4.154, -12.086], [-0.55, 5.697, -11.556], [-0.041, 2.424, -11.553], [-3.894, 8.821, -11.469], [-3.95, 6.256, -11.402], [0.907, 6.688, -11.285], [-6.01, 9.517, -10.488], [-2.045, 9.845, -10.122], [-1.915, 2.291, -9.963], [2.565, 3.094, -9.871], [-2.163, 5.941, -9.784], [-6.134, 7.875, -8.672], [2.066, 4.24, -8.593], [-1.937, 8.009, -8.534], [-2.035, 4.05, -8.356], [-4.058, 8.02, -7.222], [0.002, 0.026, -7.116], [0.055, 4.014, -7.124], [-0.032, 8.017, -7.001], [0.026, 2.015, -5.683], [0.006, 5.985, -5.654], [-4.024, 6.066, -5.683], [-4.034, 10.019, -5.726], [-2.007, 10.033, -4.257], [2.007, 2.007, -4.257], [2.007, 6.02, -4.257], [-2.007, 6.02, -4.257], [-6.02, 8.027, -2.838], [2.007, 4.013, -2.838], [-2.007, 4.013, -2.838], [-2.007, 8.027, -2.838], [0.0, 8.027, -1.419], [-4.013, 8.027, -1.419], [4.013, 4.013, -1.419], [0.0, 4.013, -1.419], [-4.013, 6.02, 0.0], [-4.013, 10.033, 0.0], [0.0, 2.007, 0.0], [0.0, 6.02, 0.0], [2.007, 6.02, 1.419], [-2.007, 6.02, 1.419], [-2.007, 10.033, 1.419], [2.007, 2.007, 1.419], [-2.007, 4.013, 2.838], [-2.007, 8.027, 2.838], [-6.02, 8.027, 2.838], [2.007, 4.013, 2.838], [4.013, 4.013, 4.257], [0.0, 4.013, 4.257], [0.0, 8.027, 4.257], [-4.013, 8.027, 4.257], [-0.008, 1.99, 5.712], [0.047, 6.015, 5.671], [-4.058, 6.03, 5.648], [-4.023, 10.043, 5.705], [-2.019, 6.007, 6.971], [-6.024, 6.106, 7.135], [-6.029, 9.982, 7.161], [2.014, 5.985, 7.183], [-2.018, 8.005, 8.338], [-1.987, 4.099, 8.485], [1.965, 3.915, 8.634], [-6.036, 8.055, 8.726], [-0.057, 7.865, 9.724], [-3.817, 8.123, 9.951], [-0.091, 4.019, 10.042], [3.919, 4.046, 10.146], [-3.295, 6.946, 11.25], [0.426, 6.082, 11.308], [-0.943, 2.061, 11.298], [-3.489, 10.049, 11.451], [-4.239, 5.456, 11.51], [-5.774, 6.323, 12.071], [-0.552, 6.445, 12.804], [-3.284, 4.823, 12.89], [-0.294, 2.042, 12.972], [-3.968, 9.369, 13.035], [1.814, 4.075, 13.007], [-3.206, 7.03, 14.115], [-1.47, 8.846, 14.309], [-3.842, 11.742, 14.282], [2.657, 4.888, 14.184], [-6.118, 9.682, 14.219], [-0.656, 4.259, 14.198], [0.076, 7.6, 14.264], [-2.69, 10.231, 14.378], [1.504, 6.401, 14.371], [-5.518, 7.3, 15.358], [-0.936, 6.584, 15.513], [-2.999, 4.674, 15.546], [-0.22, 2.01, 15.666], [1.752, 3.961, 15.609], [-3.635, 9.426, 15.652], [0.707, 2.968, 16.939], [-1.954, 5.658, 16.898], [-4.611, 8.33, 16.936], [1.419, 6.305, 16.946], [-1.235, 8.977, 16.934], [-3.986, 11.733, 16.952], [-0.617, 4.313, 16.923], [-3.259, 7.018, 16.886], [-5.974, 9.625, 16.934], [-0.265, 2.0, 18.325], [-2.956, 4.654, 18.256], [-5.647, 7.262, 18.175], [1.746, 3.985, 18.27], [-0.936, 6.657, 18.246], [-3.649, 9.297, 18.286], [2.719, 4.973, 19.65], [0.059, 7.657, 19.605], [-2.622, 10.317, 19.564], [-0.621, 4.327, 19.605], [-3.272, 6.98, 19.615], [-5.965, 9.659, 19.606], [1.387, 6.315, 19.621], [-1.281, 8.984, 19.595], [-3.944, 11.678, 19.608], [1.702, 3.944, 20.927], [-0.941, 6.658, 20.971], [-3.608, 9.339, 20.946], [-0.33, 1.948, 21.036], [-2.94, 4.642, 20.964], [-5.592, 7.332, 20.888], [0.731, 2.981, 22.274], [-1.937, 5.645, 22.319], [-4.635, 8.312, 22.279], [1.376, 6.367, 22.28], [-1.287, 9.016, 22.27], [-3.89, 11.637, 22.26], [-0.578, 4.335, 22.327], [-3.283, 6.979, 22.302], [-5.994, 9.65, 22.279]]}, "structure_relaxed_in_r2scan": {"lattice_angstrom": [[4.013, 4.013, 0.0], [-8.027, 8.027, 0.0], [-1.606, -2.254, 39.306]], "species": ["O", "O", "O", "O", "O", "O", "O", "V", "V", "V", "Sr", "Sr", "O", "Sr", "O", "O", "O", "O", "O", "O", "O", "Ge", "Ge", "Ge", "Ge", "O", "Ge", "Ge", "Ge", "O", "Ge", "Ge", "Ge", "Ge", "Ge", "Ge", "Ge", "Ge", "Ge", "Ge", "Ge", "Ge", "Ge", "Ge", "Ge", "Ge", "Ge", "Ge", "Ge", "Ge", "Ge", "Ge", "Ge", "Ge", "Ge", "Ge", "Ge", "Ge", "Ge", "Ge", "Ge", "Ge", "Ge", "Ge", "Ge", "Ge", "Ge", "Ge", "Ge", "Ge", "Ge", "Ge", "Ge", "Ge", "Ge", "Ge", "Ge", "Ge", "Ge", "Ge", "Ge", "Ge", "Ge", "Ge", "Ge", "Ge", "Ge", "O", "Ge", "Ge", "Ge", "Ge", "O", "O", "O", "O", "O", "O", "Sr", "O", "O", "V", "Sr", "Sr", "V", "V", "O", "O", "O", "O", "O", "O", "O", "V", "V", "V", "Sr", "Sr", "Sr", "O", "O", "O", "O", "O", "O", "O", "O", "O", "V", "V", "V", "Sr", "Sr", "Sr", "O", "O", "O", "O", "O", "O", "O", "O", "O", "V", "V", "V", "Sr", "Sr", "Sr", "O", "O", "O"], "cartesian_positions_angstrom": [[-0.596, 2.193, -15.733], [-6.038, 7.615, -15.713], [-3.989, 9.659, -15.738], [-1.314, 6.846, -15.606], [-3.401, 4.9, -15.582], [1.296, 4.32, -15.47], [-3.609, 7.339, -14.478], [0.227, 3.146, -14.506], [-5.096, 8.494, -14.308], [-2.385, 5.926, -14.362], [-1.714, 9.218, -14.303], [-4.318, 11.79, -14.296], [-1.142, 4.378, -14.373], [1.03, 6.649, -14.219], [1.704, 2.001, -14.352], [-5.92, 7.659, -13.114], [-3.925, 9.56, -13.09], [-0.683, 1.927, -13.083], [-1.153, 6.599, -12.954], [-3.583, 5.324, -12.859], [0.311, 4.171, -11.987], [-0.554, 5.719, -11.524], [-0.05, 2.44, -11.511], [-3.936, 8.838, -11.461], [-3.943, 6.293, -11.388], [0.898, 6.706, -11.231], [-6.026, 9.534, -10.442], [-2.049, 9.826, -10.14], [-1.915, 2.289, -9.938], [2.567, 3.064, -9.763], [-2.17, 5.929, -9.757], [-6.166, 7.851, -8.667], [2.043, 4.258, -8.556], [-1.948, 8.004, -8.523], [-2.056, 4.041, -8.324], [-4.073, 8.015, -7.233], [-0.012, 0.025, -7.086], [0.034, 4.009, -7.093], [-0.052, 8.017, -6.989], [0.027, 2.011, -5.664], [0.005, 5.993, -5.646], [-4.028, 6.068, -5.683], [-4.042, 10.01, -5.722], [-2.007, 10.033, -4.257], [2.007, 2.007, -4.257], [2.007, 6.02, -4.257], [-2.007, 6.02, -4.257], [-6.02, 8.027, -2.838], [2.007, 4.013, -2.838], [-2.007, 4.013, -2.838], [-2.007, 8.027, -2.838], [0.0, 8.027, -1.419], [-4.013, 8.027, -1.419], [4.013, 4.013, -1.419], [0.0, 4.013, -1.419], [-4.013, 6.02, 0.0], [-4.013, 10.033, 0.0], [0.0, 2.007, 0.0], [0.0, 6.02, 0.0], [2.007, 6.02, 1.419], [-2.007, 6.02, 1.419], [-2.007, 10.033, 1.419], [2.007, 2.007, 1.419], [-2.007, 4.013, 2.838], [-2.007, 8.027, 2.838], [-6.02, 8.027, 2.838], [2.007, 4.013, 2.838], [4.013, 4.013, 4.257], [0.0, 4.013, 4.257], [0.0, 8.027, 4.257], [-4.013, 8.027, 4.257], [-0.004, 1.987, 5.709], [0.057, 6.012, 5.669], [-4.044, 6.029, 5.648], [-4.022, 10.041, 5.7], [-2.004, 5.993, 6.96], [-6.018, 6.092, 7.117], [-6.024, 9.981, 7.148], [2.023, 5.984, 7.183], [-2.007, 7.992, 8.314], [-1.972, 4.094, 8.476], [1.968, 3.91, 8.615], [-6.031, 8.039, 8.701], [-0.048, 7.865, 9.704], [-3.807, 8.13, 9.915], [-0.078, 4.009, 10.052], [3.924, 4.044, 10.132], [-3.28, 6.947, 11.188], [0.462, 6.08, 11.282], [-0.932, 2.049, 11.289], [-3.47, 10.029, 11.404], [-4.209, 5.456, 11.474], [-5.757, 6.314, 11.954], [-0.503, 6.425, 12.758], [-3.275, 4.856, 12.864], [-0.294, 2.055, 12.947], [-3.978, 9.397, 12.981], [1.789, 4.1, 12.994], [-3.228, 7.042, 14.123], [-1.488, 8.861, 14.268], [-3.864, 11.745, 14.257], [2.643, 4.904, 14.18], [-6.117, 9.708, 14.208], [-0.656, 4.278, 14.188], [0.076, 7.62, 14.264], [-2.707, 10.241, 14.378], [1.504, 6.419, 14.366], [-5.548, 7.304, 15.345], [-0.947, 6.606, 15.473], [-3.025, 4.688, 15.509], [-0.204, 2.037, 15.626], [1.762, 3.991, 15.598], [-3.658, 9.428, 15.62], [0.708, 2.989, 16.938], [-1.95, 5.669, 16.912], [-4.62, 8.346, 16.942], [1.423, 6.321, 16.934], [-1.237, 8.997, 16.922], [-3.977, 11.749, 16.937], [-0.623, 4.334, 16.915], [-3.27, 7.035, 16.877], [-5.969, 9.635, 16.935], [-0.267, 2.019, 18.297], [-2.959, 4.67, 18.233], [-5.651, 7.267, 18.168], [1.734, 3.99, 18.255], [-0.948, 6.671, 18.228], [-3.642, 9.321, 18.271], [2.704, 4.972, 19.644], [0.041, 7.652, 19.599], [-2.638, 10.316, 19.553], [-0.634, 4.319, 19.598], [-3.293, 6.978, 19.602], [-5.98, 9.657, 19.598], [1.38, 6.325, 19.606], [-1.287, 8.992, 19.592], [-3.948, 11.688, 19.598], [1.71, 3.969, 20.922], [-0.942, 6.665, 20.971], [-3.621, 9.343, 20.94], [-0.344, 1.959, 21.028], [-2.942, 4.652, 20.97], [-5.592, 7.344, 20.899], [0.73, 2.989, 22.254], [-1.939, 5.665, 22.291], [-4.625, 8.324, 22.26], [1.384, 6.378, 22.275], [-1.286, 9.033, 22.261], [-3.888, 11.66, 22.255], [-0.576, 4.341, 22.317], [-3.279, 6.989, 22.292], [-6.004, 9.67, 22.259]]}}, {"contact_face": "(111)", "contact_strains_percent": [4.8, 0.9], "area_angstrom2": 80.5, "formula": "Ge88O67Sr21V18", "electron_barrier_eV": 0.17, "hole_barrier_eV": 0.48, "interface_energy_J_per_m2": 0.25, "rough_electron_barriers_at_the_semiconductors_upper_and_lower_faces_from_the_field_in_its_middle_eV": [0.1, 0.24], "k_mesh": [6, 2, 1], "largest_force_eV_per_angstrom": 0.105, "relaxation_settled": true, "thickest_mixed_layer_angstrom": 2.3, "contact_atoms": 106, "contact_atoms_over_3.6_angstrom_from_the_semiconductors": 74, "structure_from_the_learned_potential": {"lattice_angstrom": [[4.013, 4.013, 0.0], [-12.04, 8.027, 0.0], [-0.902, -1.426, 41.242]], "species": ["V", "V", "V", "O", "O", "O", "O", "O", "O", "Sr", "O", "Sr", "O", "O", "Sr", "V", "V", "V", "Sr", "O", "O", "O", "O", "Sr", "O", "O", "O", "O", "Sr", "O", "Ge", "Ge", "Ge", "O", "Ge", "O", "Ge", "Ge", "Ge", "Ge", "Ge", "Ge", "Ge", "Ge", "Ge", "Ge", "Ge", "Ge", "Ge", "Ge", "Ge", "Ge", "Ge", "Ge", "Ge", "Ge", "Ge", "Ge", "Ge", "Ge", "Ge", "Ge", "Ge", "Ge", "Ge", "Ge", "Ge", "Ge", "Ge", "Ge", "Ge", "Ge", "Ge", "Ge", "Ge", "Ge", "Ge", "Ge", "Ge", "Ge", "Ge", "Ge", "Ge", "Ge", "Ge", "Ge", "Ge", "Ge", "Ge", "Ge", "Ge", "Ge", "Ge", "Ge", "Ge", "Ge", "Ge", "Ge", "Ge", "Ge", "Ge", "Ge", "Ge", "Ge", "Ge", "Ge", "Ge", "Ge", "Ge", "Ge", "Ge", "Ge", "Ge", "O", "Ge", "Ge", "Ge", "Ge", "O", "Ge", "Ge", "O", "Ge", "O", "O", "O", "O", "O", "Sr", "Sr", "O", "Sr", "O", "O", "V", "V", "V", "O", "O", "O", "O", "O", "Sr", "O", "O", "Sr", "O", "Sr", "O", "V", "V", "V", "O", "O", "O", "O", "O", "O", "O", "O", "O", "Sr", "Sr", "Sr", "V", "V", "V", "O", "O", "O", "O", "O", "O", "O", "O", "O", "Sr", "Sr", "Sr", "V", "V", "V", "O", "O", "O", "O", "O", "O", "O", "O", "O", "Sr", "Sr", "Sr"], "cartesian_positions_angstrom": [[-1.488, 5.578, -18.207], [-0.062, 0.236, -18.104], [-6.806, 6.899, -18.123], [-10.418, 8.847, -17.136], [-2.501, 6.86, -17.149], [-7.333, 5.481, -17.036], [-1.092, 1.665, -17.092], [-1.87, 4.308, -17.009], [-5.257, 7.34, -17.013], [-4.531, 4.646, -16.968], [-8.37, 11.102, -16.87], [-5.965, 9.843, -16.905], [-7.894, 8.142, -16.9], [0.275, 6.142, -16.954], [0.845, 3.276, -16.864], [-2.254, 2.315, -15.871], [-3.571, 7.652, -15.818], [-9.279, 8.789, -15.702], [-6.704, 6.69, -14.976], [-6.213, 4.2, -14.957], [-9.835, 7.407, -14.944], [-3.909, 6.213, -15.015], [2.027, 2.069, -14.916], [-1.317, 5.727, -14.943], [1.627, 4.962, -14.963], [-0.85, 3.215, -14.856], [-4.753, 8.717, -14.698], [-3.515, 3.426, -14.687], [-8.26, 11.761, -14.385], [-7.675, 9.02, -14.451], [-0.968, 3.221, -13.065], [-3.409, 3.856, -12.922], [-4.811, 8.501, -12.871], [-0.132, 1.676, -12.728], [-7.383, 8.747, -12.683], [0.101, 4.597, -12.636], [-4.038, 6.158, -11.786], [-8.062, 6.473, -11.52], [-0.022, 5.954, -11.42], [-7.978, 10.593, -11.1], [0.01, 1.126, -10.99], [-5.993, 6.037, -10.192], [-2.124, 6.041, -10.135], [-2.078, 1.877, -9.893], [-5.909, 10.201, -9.857], [-10.002, 10.006, -9.831], [-6.03, 4.036, -8.683], [-5.948, 8.024, -8.638], [-2.039, 4.015, -8.634], [1.9, 3.974, -8.407], [-9.928, 8.075, -8.348], [-4.041, 4.02, -7.19], [-3.977, 8.027, -7.172], [-7.888, 8.034, -7.061], [-0.111, 4.017, -7.063], [4.004, 4.013, -7.07], [-0.021, 2.006, -5.659], [-8.007, 5.998, -5.691], [-8.007, 10.038, -5.657], [-0.016, 6.053, -5.694], [-4.01, 6.02, -5.72], [-6.02, 10.033, -4.257], [-2.007, 6.02, -4.257], [-6.02, 6.02, -4.257], [2.007, 2.007, -4.257], [-2.007, 2.007, -4.257], [-10.033, 8.027, -2.838], [-2.007, 8.027, -2.838], [-6.02, 8.027, -2.838], [2.007, 4.013, -2.838], [-2.007, 4.013, -2.838], [-4.013, 8.027, -1.419], [0.0, 4.013, -1.419], [-4.013, 4.013, -1.419], [-8.027, 8.027, -1.419], [4.013, 4.013, -1.419], [-8.027, 6.02, 0.0], [0.0, 6.02, 0.0], [-4.013, 6.02, 0.0], [-8.027, 10.033, 0.0], [0.0, 2.007, 0.0], [-2.007, 6.02, 1.419], [2.007, 2.007, 1.419], [-2.007, 2.007, 1.419], [-6.02, 6.02, 1.419], [-6.02, 10.033, 1.419], [-2.007, 8.027, 2.838], [2.007, 4.013, 2.838], [-2.007, 4.013, 2.838], [-6.02, 8.027, 2.838], [-10.033, 8.027, 2.838], [0.0, 4.013, 4.257], [-8.027, 8.027, 4.257], [4.013, 4.013, 4.257], [-4.013, 4.013, 4.257], [-4.013, 8.027, 4.257], [0.01, 6.028, 5.698], [-8.1, 10.011, 5.68], [-0.016, 1.991, 5.698], [-3.957, 6.035, 5.668], [-8.041, 6.031, 5.686], [-5.963, 6.089, 7.041], [-6.088, 9.998, 7.052], [-2.006, 1.975, 7.151], [-1.977, 6.058, 7.155], [1.949, 1.988, 7.169], [-5.895, 4.16, 8.475], [-10.273, 7.912, 8.518], [-1.863, 4.002, 8.549], [-5.818, 8.045, 8.557], [1.987, 3.985, 8.639], [-3.827, 8.6, 9.879], [-3.88, 3.986, 9.899], [-6.968, 8.09, 9.964], [-8.467, 7.1, 10.018], [-8.15, 11.433, 10.062], [0.001, 3.93, 10.151], [0.045, 1.595, 11.196], [-3.813, 5.25, 11.219], [-0.469, 6.101, 11.379], [-2.916, 6.815, 11.413], [-10.368, 9.374, 12.022], [-9.52, 7.772, 12.197], [-0.844, 1.462, 12.868], [-0.212, 6.425, 13.182], [-2.974, 6.922, 13.24], [-5.713, 7.925, 13.293], [-6.407, 10.72, 13.3], [-8.91, 10.924, 13.313], [-2.578, 4.352, 13.352], [-8.358, 8.394, 13.417], [-7.677, 5.486, 13.417], [0.439, 3.686, 13.486], [-5.22, 4.913, 13.544], [-0.095, 2.334, 14.282], [-1.439, 7.481, 14.385], [-6.721, 8.601, 14.428], [1.282, 1.96, 15.251], [-1.317, 2.99, 15.334], [-7.16, 7.11, 15.446], [3.106, 4.209, 15.421], [-1.908, 5.697, 15.419], [-4.542, 6.496, 15.47], [-5.233, 9.166, 15.522], [-3.932, 3.771, 15.524], [0.746, 5.257, 15.513], [-2.65, 8.34, 15.569], [-9.8, 7.73, 15.567], [-7.854, 9.834, 15.564], [-8.882, 10.95, 16.643], [-2.389, 4.285, 16.644], [-7.688, 5.515, 16.673], [-9.432, 9.399, 17.665], [-4.154, 8.033, 17.731], [-2.747, 2.677, 17.651], [-8.772, 6.699, 17.697], [-3.441, 5.358, 17.672], [1.846, 3.937, 17.663], [-7.477, 11.46, 17.658], [-6.123, 5.986, 17.683], [-0.783, 4.651, 17.618], [-6.78, 8.658, 17.717], [-1.457, 7.336, 17.695], [-0.075, 2.024, 17.706], [-9.872, 7.821, 18.828], [-4.589, 6.445, 18.807], [0.805, 5.096, 18.779], [-6.366, 10.254, 19.855], [-5.038, 4.869, 19.857], [0.339, 3.565, 19.88], [-5.693, 7.551, 19.885], [-0.321, 6.228, 19.813], [-10.978, 8.944, 19.866], [-8.343, 8.236, 19.866], [-3.007, 6.863, 19.872], [-1.644, 1.526, 19.832], [-7.694, 5.551, 19.901], [-2.319, 4.2, 19.855], [-9.035, 10.915, 19.892], [-6.801, 8.678, 20.953], [-1.461, 7.309, 20.912], [-0.09, 1.964, 20.973], [-7.26, 7.077, 22.066], [-1.816, 5.723, 22.009], [-0.5, 0.405, 21.989], [-6.608, 4.39, 22.056], [-1.225, 3.068, 22.05], [-7.938, 9.764, 22.056], [-5.245, 9.143, 22.041], [-3.862, 3.775, 21.997], [1.476, 2.439, 22.119], [-4.609, 6.437, 22.079], [0.789, 5.073, 22.048], [-9.892, 7.738, 22.1]]}, "structure_relaxed_in_r2scan": {"lattice_angstrom": [[4.013, 4.013, 0.0], [-12.04, 8.027, 0.0], [-0.888, -1.429, 41.216]], "species": ["V", "V", "V", "O", "O", "O", "O", "O", "O", "Sr", "O", "Sr", "O", "O", "Sr", "V", "V", "V", "Sr", "O", "O", "O", "O", "Sr", "O", "O", "O", "O", "Sr", "O", "Ge", "Ge", "Ge", "O", "Ge", "O", "Ge", "Ge", "Ge", "Ge", "Ge", "Ge", "Ge", "Ge", "Ge", "Ge", "Ge", "Ge", "Ge", "Ge", "Ge", "Ge", "Ge", "Ge", "Ge", "Ge", "Ge", "Ge", "Ge", "Ge", "Ge", "Ge", "Ge", "Ge", "Ge", "Ge", "Ge", "Ge", "Ge", "Ge", "Ge", "Ge", "Ge", "Ge", "Ge", "Ge", "Ge", "Ge", "Ge", "Ge", "Ge", "Ge", "Ge", "Ge", "Ge", "Ge", "Ge", "Ge", "Ge", "Ge", "Ge", "Ge", "Ge", "Ge", "Ge", "Ge", "Ge", "Ge", "Ge", "Ge", "Ge", "Ge", "Ge", "Ge", "Ge", "Ge", "Ge", "Ge", "Ge", "Ge", "Ge", "Ge", "Ge", "O", "Ge", "Ge", "Ge", "Ge", "O", "Ge", "Ge", "O", "Ge", "O", "O", "O", "O", "O", "Sr", "Sr", "O", "Sr", "O", "O", "V", "V", "V", "O", "O", "O", "O", "O", "Sr", "O", "O", "Sr", "O", "Sr", "O", "V", "V", "V", "O", "O", "O", "O", "O", "O", "O", "O", "O", "Sr", "Sr", "Sr", "V", "V", "V", "O", "O", "O", "O", "O", "O", "O", "O", "O", "Sr", "Sr", "Sr", "V", "V", "V", "O", "O", "O", "O", "O", "O", "O", "O", "O", "Sr", "Sr", "Sr"], "cartesian_positions_angstrom": [[-1.498, 5.587, -18.195], [-0.072, 0.259, -18.105], [-6.809, 6.905, -18.106], [-10.426, 8.835, -17.098], [-2.497, 6.84, -17.113], [-7.322, 5.472, -17.015], [-1.1, 1.631, -17.061], [-1.87, 4.289, -16.988], [-5.248, 7.337, -16.984], [-4.536, 4.654, -16.943], [-8.371, 11.077, -16.877], [-5.966, 9.843, -16.89], [-7.9, 8.122, -16.875], [0.268, 6.15, -16.939], [0.856, 3.275, -16.848], [-2.253, 2.325, -15.87], [-3.568, 7.643, -15.797], [-9.29, 8.775, -15.686], [-6.68, 6.676, -14.966], [-6.202, 4.202, -14.936], [-9.861, 7.399, -14.928], [-3.914, 6.203, -14.984], [2.036, 2.068, -14.89], [-1.322, 5.734, -14.955], [1.604, 4.982, -14.941], [-0.83, 3.217, -14.837], [-4.736, 8.713, -14.656], [-3.519, 3.433, -14.656], [-8.276, 11.788, -14.438], [-7.687, 8.984, -14.411], [-0.955, 3.207, -13.058], [-3.385, 3.819, -12.902], [-4.813, 8.499, -12.853], [-0.168, 1.642, -12.713], [-7.376, 8.761, -12.662], [0.149, 4.5, -12.505], [-4.02, 6.152, -11.776], [-8.07, 6.459, -11.518], [0.001, 5.933, -11.399], [-7.992, 10.633, -11.111], [0.009, 1.142, -10.973], [-5.995, 6.047, -10.174], [-2.11, 6.035, -10.121], [-2.069, 1.9, -9.863], [-5.933, 10.179, -9.862], [-9.987, 10.008, -9.843], [-6.034, 4.043, -8.674], [-5.958, 8.025, -8.628], [-2.041, 4.029, -8.61], [1.907, 3.966, -8.402], [-9.934, 8.066, -8.36], [-4.048, 4.027, -7.182], [-3.985, 8.032, -7.163], [-7.902, 8.031, -7.057], [-0.098, 4.015, -7.057], [4.01, 4.013, -7.073], [-0.021, 2.002, -5.659], [-8.008, 6.001, -5.687], [-8.009, 10.037, -5.66], [-0.017, 6.055, -5.694], [-4.013, 6.024, -5.716], [-6.02, 10.033, -4.257], [-2.007, 6.02, -4.257], [-6.02, 6.02, -4.257], [2.007, 2.007, -4.257], [-2.007, 2.007, -4.257], [-10.033, 8.027, -2.838], [-2.007, 8.027, -2.838], [-6.02, 8.027, -2.838], [2.007, 4.013, -2.838], [-2.007, 4.013, -2.838], [-4.013, 8.027, -1.419], [0.0, 4.013, -1.419], [-4.013, 4.013, -1.419], [-8.027, 8.027, -1.419], [4.013, 4.013, -1.419], [-8.027, 6.02, 0.0], [0.0, 6.02, 0.0], [-4.013, 6.02, 0.0], [-8.027, 10.033, 0.0], [0.0, 2.007, 0.0], [-2.007, 6.02, 1.419], [2.007, 2.007, 1.419], [-2.007, 2.007, 1.419], [-6.02, 6.02, 1.419], [-6.02, 10.033, 1.419], [-2.007, 8.027, 2.838], [2.007, 4.013, 2.838], [-2.007, 4.013, 2.838], [-6.02, 8.027, 2.838], [-10.033, 8.027, 2.838], [0.0, 4.013, 4.257], [-8.027, 8.027, 4.257], [4.013, 4.013, 4.257], [-4.013, 4.013, 4.257], [-4.013, 8.027, 4.257], [0.01, 6.029, 5.697], [-8.09, 10.015, 5.668], [-0.011, 1.986, 5.69], [-3.964, 6.035, 5.67], [-8.044, 6.03, 5.679], [-5.974, 6.081, 7.042], [-6.087, 10.002, 7.047], [-2.007, 1.965, 7.138], [-1.974, 6.046, 7.154], [1.96, 1.972, 7.152], [-5.917, 4.143, 8.47], [-10.258, 7.923, 8.507], [-1.877, 3.989, 8.548], [-5.808, 8.042, 8.539], [1.985, 3.972, 8.602], [-3.842, 8.591, 9.899], [-3.897, 3.978, 9.886], [-6.974, 8.07, 9.917], [-8.468, 7.106, 10.031], [-8.151, 11.468, 10.02], [0.007, 3.927, 10.155], [0.043, 1.587, 11.204], [-3.852, 5.244, 11.184], [-0.504, 6.118, 11.379], [-2.942, 6.786, 11.421], [-10.351, 9.399, 11.971], [-9.508, 7.804, 12.197], [-0.855, 1.454, 12.823], [-0.197, 6.418, 13.156], [-3.015, 6.921, 13.217], [-5.72, 7.926, 13.283], [-6.414, 10.752, 13.265], [-8.924, 10.931, 13.342], [-2.584, 4.35, 13.368], [-8.36, 8.425, 13.411], [-7.676, 5.482, 13.437], [0.414, 3.66, 13.474], [-5.238, 4.901, 13.53], [-0.116, 2.31, 14.292], [-1.439, 7.47, 14.404], [-6.709, 8.596, 14.448], [1.285, 1.998, 15.25], [-1.325, 3.004, 15.329], [-7.155, 7.117, 15.428], [3.134, 4.255, 15.392], [-1.917, 5.719, 15.382], [-4.545, 6.484, 15.458], [-5.267, 9.168, 15.511], [-3.945, 3.773, 15.513], [0.745, 5.233, 15.516], [-2.657, 8.349, 15.574], [-9.81, 7.743, 15.57], [-7.86, 9.85, 15.536], [-8.879, 10.961, 16.647], [-2.393, 4.264, 16.651], [-7.684, 5.496, 16.698], [-9.419, 9.413, 17.647], [-4.169, 8.026, 17.722], [-2.75, 2.681, 17.636], [-8.766, 6.694, 17.69], [-3.442, 5.359, 17.667], [1.854, 3.948, 17.638], [-7.482, 11.467, 17.639], [-6.125, 5.977, 17.692], [-0.789, 4.65, 17.601], [-6.783, 8.667, 17.722], [-1.452, 7.326, 17.691], [-0.077, 2.022, 17.695], [-9.856, 7.821, 18.845], [-4.594, 6.446, 18.787], [0.803, 5.095, 18.784], [-6.357, 10.258, 19.845], [-5.035, 4.855, 19.861], [0.345, 3.555, 19.871], [-5.692, 7.552, 19.889], [-0.315, 6.219, 19.802], [-10.978, 8.935, 19.857], [-8.341, 8.242, 19.851], [-2.997, 6.868, 19.87], [-1.637, 1.523, 19.83], [-7.685, 5.562, 19.907], [-2.317, 4.201, 19.846], [-9.021, 10.924, 19.887], [-6.78, 8.697, 20.957], [-1.468, 7.32, 20.896], [-0.083, 1.986, 20.952], [-7.257, 7.081, 22.074], [-1.815, 5.725, 22.008], [-0.491, 0.397, 22.001], [-6.602, 4.397, 22.049], [-1.219, 3.065, 22.044], [-7.922, 9.762, 22.033], [-5.234, 9.146, 22.036], [-3.851, 3.771, 21.995], [1.482, 2.436, 22.102], [-4.602, 6.44, 22.084], [0.801, 5.076, 22.046], [-9.87, 7.755, 22.11]]}}, {"contact_face": "(100)", "contact_strains_percent": [4.8, 4.8], "area_angstrom2": 80.5, "formula": "Ge90O51Sr15V12", "electron_barrier_eV": 0.47, "hole_barrier_eV": 0.18, "interface_energy_J_per_m2": -0.09, "rough_electron_barriers_at_the_semiconductors_upper_and_lower_faces_from_the_field_in_its_middle_eV": [0.01, 0.94], "k_mesh": [4, 4, 1], "largest_force_eV_per_angstrom": 0.119, "relaxation_settled": true, "thickest_mixed_layer_angstrom": 2.4, "contact_atoms": 78, "contact_atoms_over_3.6_angstrom_from_the_semiconductors": 46, "structure_from_the_learned_potential": {"lattice_angstrom": [[4.013, 8.027, 0.0], [-8.027, 4.013, 0.0], [3.986, 2.309, 38.254]], "species": ["O", "O", "O", "O", "Sr", "Sr", "Sr", "Sr", "O", "Sr", "V", "O", "O", "O", "O", "O", "O", "O", "Ge", "Ge", "Ge", "Ge", "Ge", "Ge", "Ge", "Ge", "Ge", "Ge", "Ge", "Ge", "Ge", "Ge", "Ge", "Ge", "Ge", "Ge", "Ge", "Ge", "Ge", "Ge", "Ge", "Ge", "Ge", "Ge", "Ge", "Ge", "Ge", "Ge", "Ge", "Ge", "Ge", "Ge", "Ge", "Ge", "Ge", "Ge", "Ge", "Ge", "Ge", "Ge", "Ge", "Ge", "Ge", "Ge", "Ge", "Ge", "Ge", "Ge", "Ge", "Ge", "Ge", "Ge", "Ge", "Ge", "Ge", "Ge", "Ge", "Ge", "Ge", "Ge", "Ge", "Ge", "Ge", "Ge", "Ge", "Ge", "Ge", "Ge", "Ge", "Ge", "Ge", "Ge", "Ge", "Ge", "Ge", "Ge", "Ge", "Ge", "Ge", "Ge", "Ge", "Ge", "O", "Ge", "Ge", "O", "Ge", "Ge", "Ge", "O", "O", "O", "Ge", "O", "O", "V", "O", "O", "O", "Sr", "Sr", "O", "Sr", "Sr", "Sr", "O", "O", "O", "O", "O", "O", "O", "O", "V", "V", "V", "V", "V", "O", "O", "O", "O", "O", "O", "O", "O", "O", "O", "Sr", "Sr", "Sr", "Sr", "Sr", "O", "O", "O", "O", "O", "V", "V", "V", "V", "V", "O", "O", "O", "O", "O"], "cartesian_positions_angstrom": [[-5.058, 10.492, -14.859], [-5.55, 4.664, -14.93], [-2.151, 7.145, -14.95], [-2.991, 1.485, -14.88], [-0.214, 1.03, -14.732], [0.442, 7.072, -14.766], [-1.698, 10.179, -14.757], [-2.798, 4.678, -14.736], [0.605, 3.991, -14.748], [-4.551, 7.902, -14.359], [0.462, 4.026, -13.065], [-3.851, 5.939, -12.941], [-3.287, 9.456, -12.973], [-0.388, 5.538, -12.742], [-0.412, 2.555, -12.662], [1.952, 4.025, -12.39], [0.033, 8.112, -12.25], [-3.96, 12.049, -12.168], [0.032, 9.955, -11.746], [-3.742, 10.31, -11.53], [-3.992, 5.927, -11.251], [-0.048, 6.616, -11.247], [-0.125, 1.502, -11.152], [2.135, 6.083, -10.126], [-1.799, 10.072, -10.015], [-6.036, 5.956, -9.947], [-2.231, 1.898, -9.958], [-2.017, 6.105, -9.86], [2.003, 4.065, -8.66], [-1.979, 3.971, -8.583], [-5.96, 3.977, -8.503], [2.0, 7.959, -8.51], [-2.053, 8.131, -8.496], [0.025, 4.012, -7.152], [-8.006, 4.013, -7.11], [-4.07, 8.064, -7.117], [-3.959, 4.029, -7.091], [-0.019, 8.0, -7.092], [0.01, 10.028, -5.684], [-4.012, 6.046, -5.686], [-4.021, 10.05, -5.674], [0.007, 2.012, -5.695], [-0.004, 6.0, -5.681], [2.007, 6.02, -4.257], [-2.007, 2.007, -4.257], [-2.007, 6.02, -4.257], [-2.007, 10.033, -4.257], [-6.02, 6.02, -4.257], [2.007, 8.027, -2.838], [-2.007, 4.013, -2.838], [-2.007, 8.027, -2.838], [-6.02, 4.013, -2.838], [-6.02, 8.027, -2.838], [-4.013, 8.027, -1.419], [0.0, 0.0, -1.419], [0.0, 4.013, -1.419], [0.0, 8.027, -1.419], [-4.013, 4.013, -1.419], [-4.013, 10.033, 0.0], [0.0, 2.007, 0.0], [0.0, 6.02, 0.0], [0.0, 10.033, 0.0], [-4.013, 6.02, 0.0], [-2.007, 6.02, 1.419], [-2.007, 10.033, 1.419], [-6.02, 6.02, 1.419], [2.007, 6.02, 1.419], [-2.007, 2.007, 1.419], [-2.007, 8.027, 2.838], [-6.02, 4.013, 2.838], [-6.02, 8.027, 2.838], [2.007, 8.027, 2.838], [-2.007, 4.013, 2.838], [0.0, 4.013, 4.257], [0.0, 8.027, 4.257], [-4.013, 4.013, 4.257], [-4.013, 8.027, 4.257], [0.0, 0.0, 4.257], [-0.009, 6.011, 5.705], [0.006, 10.031, 5.667], [-4.002, 6.032, 5.69], [-4.036, 10.018, 5.667], [-0.004, 2.02, 5.695], [-2.018, 9.955, 7.044], [-6.009, 6.045, 7.11], [-2.022, 2.058, 7.125], [2.006, 6.008, 7.132], [-2.014, 6.018, 7.158], [-6.0, 3.948, 8.374], [1.959, 8.056, 8.495], [-1.966, 8.021, 8.583], [-2.038, 4.038, 8.634], [1.974, 4.02, 8.63], [-7.999, 4.072, 9.745], [-4.137, 3.823, 9.937], [0.037, 7.998, 10.028], [-3.973, 8.189, 10.024], [-0.038, 4.092, 10.117], [0.423, 1.937, 11.229], [-3.864, 10.248, 11.292], [-0.172, 9.972, 11.524], [-5.077, 5.471, 11.494], [-3.83, 6.963, 11.561], [-0.106, 6.116, 11.594], [2.155, 6.332, 12.69], [-2.803, 2.317, 12.71], [-2.302, 6.92, 12.8], [-1.248, 1.545, 13.059], [-2.147, 10.258, 13.038], [-0.351, 4.781, 13.605], [2.338, 7.896, 13.669], [-2.419, 8.479, 13.703], [-4.756, 5.105, 13.939], [2.223, 5.165, 14.068], [-3.103, 5.93, 14.094], [0.837, 3.828, 14.306], [-0.556, 2.356, 14.466], [-5.856, 6.45, 14.427], [-4.646, 4.279, 15.51], [-4.054, 7.778, 15.782], [-1.944, 4.37, 15.843], [0.736, 4.122, 16.017], [1.404, 6.821, 15.975], [-7.399, 4.979, 16.08], [-1.072, 9.936, 16.089], [-3.715, 10.347, 16.078], [-1.226, 7.104, 16.101], [-2.497, 1.354, 16.182], [-3.176, 5.83, 17.604], [2.544, 5.16, 17.8], [0.063, 8.313, 18.094], [-6.119, 3.576, 17.828], [-0.694, 2.729, 17.871], [-4.693, 4.821, 17.913], [0.888, 4.009, 17.908], [-1.342, 7.195, 17.811], [-4.005, 10.318, 17.796], [-2.243, 1.665, 17.835], [-5.852, 6.283, 17.723], [-0.244, 5.561, 18.01], [-2.624, 8.633, 17.858], [3.013, 7.892, 17.87], [-3.413, 3.12, 17.928], [-4.619, 4.818, 19.663], [1.041, 3.9, 19.734], [-1.634, 6.965, 19.824], [-3.834, 10.278, 19.684], [-2.233, 1.398, 19.798], [-4.228, 7.542, 19.681], [1.358, 6.842, 19.773], [-1.06, 10.041, 19.7], [0.523, 1.201, 19.73], [-1.873, 4.481, 19.758], [-3.244, 5.833, 21.703], [2.658, 5.094, 21.667], [0.041, 8.352, 21.598], [-6.279, 3.541, 21.394], [-0.77, 2.786, 21.547], [-4.811, 4.838, 21.705], [1.117, 4.122, 21.656], [-1.479, 7.377, 21.638], [-3.757, 10.427, 21.499], [-2.274, 1.788, 21.607], [-5.895, 6.335, 21.493], [-0.051, 5.531, 21.608], [-2.645, 8.74, 21.551], [3.098, 7.776, 21.683], [-3.476, 3.129, 21.647]]}, "structure_relaxed_in_r2scan": {"lattice_angstrom": [[4.013, 8.027, 0.0], [-8.027, 4.013, 0.0], [3.95, 2.411, 38.065]], "species": ["O", "O", "O", "O", "Sr", "Sr", "Sr", "Sr", "O", "Sr", "V", "O", "O", "O", "O", "O", "O", "O", "Ge", "Ge", "Ge", "Ge", "Ge", "Ge", "Ge", "Ge", "Ge", "Ge", "Ge", "Ge", "Ge", "Ge", "Ge", "Ge", "Ge", "Ge", "Ge", "Ge", "Ge", "Ge", "Ge", "Ge", "Ge", "Ge", "Ge", "Ge", "Ge", "Ge", "Ge", "Ge", "Ge", "Ge", "Ge", "Ge", "Ge", "Ge", "Ge", "Ge", "Ge", "Ge", "Ge", "Ge", "Ge", "Ge", "Ge", "Ge", "Ge", "Ge", "Ge", "Ge", "Ge", "Ge", "Ge", "Ge", "Ge", "Ge", "Ge", "Ge", "Ge", "Ge", "Ge", "Ge", "Ge", "Ge", "Ge", "Ge", "Ge", "Ge", "Ge", "Ge", "Ge", "Ge", "Ge", "Ge", "Ge", "Ge", "Ge", "Ge", "Ge", "Ge", "Ge", "Ge", "O", "Ge", "Ge", "O", "Ge", "Ge", "Ge", "O", "O", "O", "Ge", "O", "O", "V", "O", "O", "O", "Sr", "Sr", "O", "Sr", "Sr", "Sr", "O", "O", "O", "O", "O", "O", "O", "O", "V", "V", "V", "V", "V", "O", "O", "O", "O", "O", "O", "O", "O", "O", "O", "Sr", "Sr", "Sr", "Sr", "Sr", "O", "O", "O", "O", "O", "V", "V", "V", "V", "V", "O", "O", "O", "O", "O"], "cartesian_positions_angstrom": [[-5.082, 10.452, -14.754], [-5.582, 4.571, -14.843], [-2.134, 7.113, -14.848], [-3.034, 1.479, -14.747], [-0.211, 0.94, -14.548], [0.455, 7.071, -14.58], [-1.64, 10.133, -14.576], [-2.768, 4.634, -14.624], [0.72, 3.911, -14.661], [-4.491, 7.859, -14.126], [0.479, 3.992, -12.981], [-3.876, 5.864, -12.953], [-3.284, 9.528, -12.87], [-0.402, 5.475, -12.687], [-0.401, 2.543, -12.556], [1.924, 4.034, -12.233], [0.029, 8.058, -12.134], [-3.982, 12.06, -12.023], [0.014, 9.98, -11.608], [-3.773, 10.326, -11.398], [-4.004, 5.08, -11.394], [-0.135, 6.571, -11.15], [-0.088, 1.521, -11.006], [2.071, 6.048, -10.085], [-1.838, 10.08, -9.903], [-5.913, 5.959, -9.99], [-2.206, 1.954, -9.872], [-2.204, 6.079, -9.918], [2.001, 4.019, -8.624], [-1.952, 4.032, -8.533], [-5.997, 4.024, -8.458], [1.985, 7.97, -8.486], [-2.061, 8.075, -8.493], [0.032, 4.011, -7.118], [-8.027, 4.006, -7.08], [-4.064, 8.051, -7.106], [-3.97, 4.022, -7.088], [-0.033, 7.994, -7.085], [0.009, 10.026, -5.684], [-4.014, 6.034, -5.682], [-4.024, 10.034, -5.667], [0.006, 2.01, -5.682], [-0.004, 6.001, -5.671], [2.007, 6.02, -4.257], [-2.007, 2.007, -4.257], [-2.007, 6.02, -4.257], [-2.007, 10.033, -4.257], [-6.02, 6.02, -4.257], [2.007, 8.027, -2.838], [-2.007, 4.013, -2.838], [-2.007, 8.027, -2.838], [-6.02, 4.013, -2.838], [-6.02, 8.027, -2.838], [-4.013, 8.027, -1.419], [0.0, 0.0, -1.419], [0.0, 4.013, -1.419], [0.0, 8.027, -1.419], [-4.013, 4.013, -1.419], [-4.013, 10.033, 0.0], [0.0, 2.007, 0.0], [0.0, 6.02, 0.0], [0.0, 10.033, 0.0], [-4.013, 6.02, 0.0], [-2.007, 6.02, 1.419], [-2.007, 10.033, 1.419], [-6.02, 6.02, 1.419], [2.007, 6.02, 1.419], [-2.007, 2.007, 1.419], [-2.007, 8.027, 2.838], [-6.02, 4.013, 2.838], [-6.02, 8.027, 2.838], [2.007, 8.027, 2.838], [-2.007, 4.013, 2.838], [0.0, 4.013, 4.257], [0.0, 8.027, 4.257], [-4.013, 4.013, 4.257], [-4.013, 8.027, 4.257], [0.0, 0.0, 4.257], [-0.0, 6.009, 5.692], [0.013, 10.031, 5.664], [-3.992, 6.033, 5.684], [-4.03, 10.019, 5.66], [-0.014, 2.02, 5.69], [-2.011, 9.955, 7.03], [-6.01, 6.047, 7.078], [-2.028, 2.049, 7.126], [2.016, 6.008, 7.108], [-1.998, 6.022, 7.142], [-5.999, 3.956, 8.336], [1.945, 8.04, 8.484], [-1.945, 8.016, 8.577], [-2.016, 4.048, 8.625], [1.979, 4.016, 8.589], [-7.995, 4.072, 9.688], [-4.139, 3.875, 9.908], [0.045, 7.961, 10.042], [-3.982, 8.215, 9.954], [-0.003, 4.097, 10.083], [0.412, 1.935, 11.168], [-3.842, 10.258, 11.221], [-0.168, 9.978, 11.444], [-5.105, 5.515, 11.474], [-3.928, 7.037, 11.507], [-0.066, 6.026, 11.7], [2.226, 6.382, 12.652], [-2.806, 2.292, 12.614], [-2.36, 7.008, 12.737], [-1.226, 1.592, 12.997], [-2.111, 10.308, 12.953], [-0.319, 4.825, 13.365], [2.428, 7.938, 13.622], [-2.436, 8.563, 13.655], [-4.804, 5.173, 13.906], [2.223, 5.211, 14.018], [-3.154, 6.006, 14.033], [0.84, 3.895, 14.252], [-0.606, 2.462, 14.394], [-5.919, 6.512, 14.401], [-4.663, 4.323, 15.449], [-4.022, 7.841, 15.749], [-1.974, 4.444, 15.777], [0.624, 4.26, 15.926], [1.398, 6.86, 15.957], [-7.531, 5.01, 16.027], [-1.083, 9.976, 16.056], [-3.734, 10.378, 15.994], [-1.267, 7.159, 16.05], [-2.485, 1.367, 16.148], [-3.252, 5.865, 17.508], [2.547, 5.185, 17.705], [0.061, 8.358, 18.029], [-6.162, 3.643, 17.748], [-0.742, 2.756, 17.82], [-4.788, 4.927, 17.823], [0.943, 4.052, 17.826], [-1.316, 7.245, 17.776], [-3.994, 10.353, 17.733], [-2.269, 1.749, 17.813], [-5.948, 6.4, 17.625], [-0.241, 5.636, 17.957], [-2.618, 8.718, 17.805], [3.031, 7.888, 17.84], [-3.427, 3.124, 17.895], [-4.703, 4.918, 19.575], [1.057, 3.992, 19.663], [-1.678, 7.011, 19.722], [-3.873, 10.261, 19.653], [-2.252, 1.418, 19.73], [-4.246, 7.595, 19.651], [1.353, 6.866, 19.728], [-1.086, 10.093, 19.668], [0.501, 1.261, 19.697], [-1.907, 4.553, 19.69], [-3.322, 5.902, 21.583], [2.624, 5.176, 21.637], [0.002, 8.383, 21.512], [-6.3, 3.621, 21.256], [-0.808, 2.852, 21.447], [-4.877, 4.912, 21.623], [1.098, 4.189, 21.592], [-1.514, 7.422, 21.563], [-3.798, 10.476, 21.436], [-2.286, 1.874, 21.539], [-5.946, 6.43, 21.462], [-0.088, 5.576, 21.508], [-2.647, 8.778, 21.462], [3.114, 7.856, 21.627], [-3.483, 3.179, 21.554]]}}], "notes_on_the_results": {"notes": ["at electron barriers under 0.28 eV the Fermi level is inside r²SCAN's own conduction band, whose electrons may hold the barrier up", "at hole barriers under 0.02 eV the Fermi level is inside r²SCAN's own valence band, whose holes may hold the barrier up", "in 3 of its 4 cells the two crystals have mixed, so the interface isn't abrupt: the barrier there is that of the mixed layer found, and not of the contact's own crystal and face, and the interface energy includes the heat of that reaction, as far as this thin cell and short search let it go", "the search could add or remove atoms at the chemical potentials given, as if from a reservoir, and the interface energy includes what that gained; had the two crystals been their only source, with pure elements left over, the same cells would give 3.40 J/m², or less if those elements reacted in turn"]}, "run_times": ["structure search with the learned potential PET-MAD, 7 runs (121 to 207 atoms): 776 to 1,320 s each on 16 vCPUs (AMD EPYC, Intel Xeon).", "r²SCAN relaxation in our DFT code, 4 runs (121 to 194 atoms): 226 to 2,268 s each on 16 vCPUs (AMD EPYC, Intel Xeon).", "r²SCAN single point in our DFT code (121 atoms): 1,083 s on 16 vCPUs (Intel Xeon).", "r²SCAN single point in our DFT code (152 atoms): 189 s on 16 vCPUs (AMD EPYC).", "r²SCAN single point in our DFT code, 2 runs (168 to 194 atoms): 219 to 260 s each on 60 vCPUs (AMD EPYC, Intel Xeon)."]}